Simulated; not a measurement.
{"formula": "LiZnPO4", "space_group": "R3", "property": "relaxed structure and formation energy", "method": {"name": "r²SCAN", "program": "dft", "known_error": "On oxides and halides in our tests, it missed measured formation enthalpies by 0.07 eV per atom and volumes by 1% on average. Its competing phases and elements may have used any of our builds. Put on one zero, their energies agreed within 0.13 meV per atom in nine of ten, but about one magnetic run in fifty ended in another state."}, "notes": ["A learned potential took the relaxation's first steps, and DFT finished it. No distortion of lower symmetry was looked for, except any that an order of spins or orbitals brings, so the crystal may be unstable against one.", "The hull is built from a list of measured and predicted phases of these elements, in the same method. Most of those were relaxed by a learned potential and then loosely by DFT, which in a few left the potential's cell as it was.", "A label such as Li1 counts that element's sites, in the structure's order.", "The formation energy is relative to bcc Li, hcp Zn, black P (measured enthalpies usually start from red P or else from white P, which lies higher) and O₂ molecules.", "The gap in r²SCAN is typically 20 to 30% too narrow, by our tests."], "structure": {"cell": {"a": 13.653, "c": 9.088}, "sites": [["Li", "9b", 0.0131, 0.2062, 0], ["Li", "9b", 0.1412, 0.6874, 0.1639], ["Zn", "9b", 0.0194, 0.2131, 0.3324], ["Zn", "9b", 0.1393, 0.6814, 0.4968], ["P", "9b", 0.0124, 0.2103, 0.6667], ["P", "9b", 0.1365, 0.6799, 0.8316], ["O", "9b", 0.006, 0.3197, 0.6659], ["O", "9b", 0.0186, 0.6688, 0.834], ["O", "9b", 0.0716, 0.2035, 0.8069], ["O", "9b", 0.0765, 0.2061, 0.5285], ["O", "9b", 0.1066, 0.214, 0.1644], ["O", "9b", 0.2012, 0.741, 0.6908], ["O", "9b", 0.2043, 0.7445, 0.9692], ["O", "9b", 0.2183, 0.1097, 0.6646]], "relaxed_in": "r²SCAN", "before_relaxation": {"source": "a measured one from the Crystallography Open Database", "space_group": "R3", "cell": {"a": 13.628, "c": 9.096}, "sites": [["Li", "9b", 0.0151, 0.206, 0], ["Li", "9b", 0.141, 0.6874, 0.162], ["Zn", "9b", 0.0198, 0.2134, 0.3358], ["Zn", "9b", 0.1395, 0.6813, 0.5001], ["P", "9b", 0.0129, 0.2105, 0.6701], ["P", "9b", 0.1364, 0.6801, 0.8345], ["O", "9b", 0.0067, 0.3203, 0.6701], ["O", "9b", 0.0183, 0.6693, 0.8372], ["O", "9b", 0.0717, 0.2029, 0.8098], ["O", "9b", 0.0766, 0.2062, 0.5318], ["O", "9b", 0.1071, 0.2146, 0.1687], ["O", "9b", 0.202, 0.7408, 0.6955], ["O", "9b", 0.2035, 0.7449, 0.9718], ["O", "9b", 0.2197, 0.1104, 0.6682]]}}, "values": {"formation_energy_eV_per_atom": -2.335, "energy_above_hull_meV_per_atom": 0, "cohesive_energy_eV_per_atom": 4.88, "band_gap_eV": 4.92, "gap_is_direct": true, "least_direct_gap_eV": 4.92, "density_g_per_cm3": 3.41, "volume_Å3_per_atom": 11.64, "magnetic_order": "none", "dimensions_of_bonding": 3, "is_polar": true, "nearest_neighbours_Å": {"P–O": 1.54, "Li–O": 1.91, "Zn–O": 1.93}, "neighbours": {"Li1 and Li2": "4 O at 1.91 to 1.98 Å [LiO₄ tetrahedron, angles 104 to 118°]", "Zn1 and Zn2": "4 O at 1.93 to 1.97 Å [ZnO₄ tetrahedron, angles 104 to 117°]", "P1 and P2": "4 O at 1.54 to 1.55 Å", "O1, O2, O3, O4, O5, O6, O7 and O8": "1 P at 1.54 to 1.55 Å, 1 Li at 1.91 to 1.98 Å and 1 Zn at 1.93 to 1.97 Å"}, "shortest_distances_of_other_pairs_Å": {"Li–Zn": 3.02}, "lowest_mixture_of_other_formulas": [{"formula": "Li4Zn(PO4)2", "space_group": "P2_1/c", "share_of_atoms": 0.536, "formation_energy_eV_per_atom": -2.467, "structure_is_from": "the Materials Project"}, {"formula": "Zn3(PO4)2", "space_group": "C2/c", "share_of_atoms": 0.464, "formation_energy_eV_per_atom": -2.133, "structure_is_from": "the Materials Project"}], "energy_above_that_mixture_meV_per_atom": -23}, "measured": ["Measured at 293 K: a = 13.628 Å and c = 9.096 Å (Bu et al., Acta Crystallographica C, 1996; COD 2005099). The relaxed volume is 0.3% larger. In the measured cell, the relaxed fractional coordinates put every atom within 0.05 Å of its measured place.", "Measured: volume 11.61 Å³/atom (293 K, diffraction)."], "notes_on_the_results": {"notes": ["Through its 4 O, each Li shares corners with 4 Zn and 4 P. Through its 4 O, each Zn shares corners with 4 Li and 4 P. Through its 4 O, each P shares corners with 4 Li and 4 Zn.", "Another structure of this formula, one from the Materials Project in space group Pna2_1, lies 2 meV per atom above the crystal, which counts as a tie, and has nearly the same volume.", "The relaxed crystal is itself among the listed phases, one from the Materials Project, and the Materials Project or the COD lists a sample in its space group.", "No moments survive from a start with parallel spins.", "The band gap is direct, at Γ."]}, "run_times": {"relaxation_and_ground_state": ["The learned potential PET-MAD, first guess at the structure, which DFT may not use (42 atoms): 12 s on 4 vCPUs (Intel Xeon).", "r²SCAN single point, 2 runs (42 atoms): 15 s (3×3×3 k-mesh, spin-polarised) and 18 s (100 k-points) on 16 vCPUs (AMD EPYC).", "r²SCAN relaxation (42 atoms, 3×3×3 k-mesh, 4 steps): 12 s on 16 vCPUs (AMD EPYC).", "r²SCAN single point with band energies, 2 runs (42 atoms, 3×3×3 k-mesh): 9 s (bands at 3 k-points) and 29 s (bands at 47 k-points) on 16 vCPUs (AMD EPYC).", "Together these used 23 vCPU-minutes."]}}